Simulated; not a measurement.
{"formula": "Na2CaFeCl6", "space_group": "P1", "property": "band gap", "method": {"name": "HSE06, without phonons or spin–orbit coupling", "program": "dft", "known_error": "In our tests on 44 magnetic insulators of 3d metals, HSE06 missed the measured gap, mostly an edge of absorption, by 0.7 eV on average, and was usually too wide."}, "notes": ["The least direct gap is taken within one spin.", "Excitations within a partly filled d shell can absorb light far below this gap.", "Coordinates of k are in the reciprocal axes of the conventional cell.", "The remaining notes are on the crystal's structure and ground state.", "r²SCAN+U can choose the wrong magnetic order, or give one to a crystal that really has none.", "With a U, an order of the d orbitals can distort a crystal far more than it really does."], "caution": "The crystal's structure or ground state is in some doubt; see the notes after the results.", "values": {"band_gap_eV": 3.98, "gap_type": "indirect", "valence_top_at": "zone-boundary point k = (0.5, −0.5, 0)", "conduction_bottom_at": "zone-boundary point k = (−0.5, 0.5, 0.5)", "least_direct_gap_eV": 4.02, "least_direct_gap_at": "zone-boundary point k = (0.5, −0.5, 0)", "sizes_of_the_largest_moments_within_atomic_spheres_μB": {"Fe": 3.63}}, "structure": {"cell": {"a": 6.77, "b": 6.812, "c": 7.173, "alpha": 90.6, "beta": 117.66, "gamma": 119.72}, "sites": [["Na", "1a", 0, 0, 0], ["Na", "1a", 0.0101, 0.5081, 0.5097], ["Ca", "1a", 0.4093, 0.7043, 0.1117], ["Fe", "1a", 0.4037, 0.2006, 0.6033], ["Cl", "1a", 0.2538, 0.4192, 0.3413], ["Cl", "1a", 0.2621, 0.3119, 0.8217], ["Cl", "1a", 0.5112, 0.9451, 0.8253], ["Cl", "1a", 0.5131, 0.0951, 0.346], ["Cl", "1a", 0.8829, 0.5654, 0.8263], ["Cl", "1a", 0.925, 0.8326, 0.3407]], "relaxed_in": "r²SCAN+U (U = 2.5 eV on Fe)", "starting_structure": "a calculated one from the Alexandria database"}, "ground_state": {"method": "r²SCAN+U", "program": "dft", "energy_above_hull_meV_per_atom": 25, "band_gap_eV": 3.34, "magnetic_order": "ferromagnetic", "kind_of_order_is_decided_in_this_method": false}, "notes_on_the_results": {"notes": ["Both edges belong to the minority spin.", "The remaining notes are on the crystal's structure and ground state.", "The crystal's relaxation began in space group R3 with 10 atoms in the primitive cell, and didn't keep that symmetry.", "The magnetic order is undecided, since the lowest states are too close to rank with confidence.", "The gap depends on the order: in r²SCAN+U and on the same k-points, another state, with opposed spins and no net moment, has a gap that is 0.06 eV wider."]}, "run_times": {"this_property": ["HSE06 single point with band energies (10 atoms, 3×3×3 k-mesh, bands at 7 k-points, spin-polarised): 82 s on 16 vCPUs (Intel Xeon)."]}}